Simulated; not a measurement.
{"film": "amorphous Si₂N₂O", "guest": "Sc", "charge": "+1", "method": "Plane-wave PAW DFT in our DFT code, at Γ, in fixed periodic cells with one added atom of the guest. Many starts were proposed by a learned potential, and r²SCAN found every structure here, with a cutoff of 330 eV, coarse grids and a held total spin. Energies are single points at those structures, with a free spin and the program's search for lower electronic states, in r²SCAN, r²SCAN+rVV10 and PBEsol at 570 eV, and in HSE06 and DD-PBE0 at 510 eV. (The cutoffs are smooth, and the program's warnings quote their upper ends, 10% higher.) Another method may prefer another site, spin or path than r²SCAN's. DD-PBE0 is PBE0 with 1/ε∞ of exact exchange, here 0.3. A full shell with a wide gap was tested for a magnetic state only in r²SCAN. There is no spin–orbit coupling, and no thermal or zero-point term. A cell's highest filled and lowest empty Kohn–Sham levels are given where they lie at the guest, shifted for its images, which can put them outside the gap.", "cells": "The film is modelled by 6 periodic cells, with no surface, which were chosen from 32 for a low energy, a wide gap and few dangling bonds. First the learned potential PET-MAD-S 1.6 quenched 1 from the melt at a median rate of about 60 K/ps, with springs to keep hot anions from pairing; learned NEP potentials quenched 5 from the melt at a median rate of about 4 K/ps and a chosen density, with springs against gas molecules, and the learned PET-MAD-S 1.6 annealed those. r²SCAN, in an earlier build of our DFT code, then aged each by keeping whichever of over 100 local disturbances lowered it, and r²SCAN+rVV10 relaxed it to zero stress. This record uses 3 of them.", "check_against_measurements": "This film and charge haven't been checked. In the method's main check, which it missed, singly charged ions' barriers in SiO₂ and As₂Se₃ were about a quarter too low. Six looser comparisons were from 56% too low to 31% too high, and four disputed or doubtful measurements were missed by factors of 2 to 9.", "known_errors": "Cells' barriers scatter by a median 21% of their mean. A missed chain leaves a barrier too high, and a missed site too low. Searched twice as hard from another seed, 11 barriers under 2.8 eV moved by a mean of 7% (37% at worst). Higher ones are usually too high: 11 moved by a mean of 12% (39% at worst), mostly downwards. The RPA, at r²SCAN's structures, differed from 113 full shells' barriers by a mean of 4%, and VASP's r²SCAN from 14 barriers by 1%. In cells four times as large, 9 barriers at charge +1 moved by a mean of 1.4%, and 3 other saddles weren't found again. Real films have rarer and deeper traps, and other defects, than a few small cells do.", "film_alone": {"atoms_in_a_cell": {"N": 44, "O": 22, "Si": 44}, "density_g_per_cm3": 2.84, "r²SCAN_permittivity_at_Γ_as_a_median_of_three_cells": {"static": 6.3, "optical": 3.3}, "gap_at_Γ_eV": {"r²SCAN": 3.74, "r²SCAN+rVV10": 3.68, "PBEsol": 3.19, "HSE06": 4.68, "DD-PBE0": 5.89}, "flaws_summed_over_these_cells": {"O with 3 bonds": 1, "Si with 5 bonds": 1, "N with 4 bonds": 1, "N with 2 bonds": 1}}, "definitions": "A cell's barrier is the highest top on the lowest chain of hops found that takes the guest from its lowest site to a site at least 10 Å away, and counts from the lowest site. The search, in r²SCAN, pulled the guest from the low sites in many directions, ran elastic bands between some of them, converged the saddles that mattered, and relaxed to both sides of each. The other methods were run only at the first site and r²SCAN's one or two highest tops, so they can miss their own highest. It's that atom's own barrier, with no field and no other defect. The charge is the whole cell's, and the barrier has no correction for its images. The film's strain energy is that of its atoms as they stand, with the guest taken away, over the untouched film. Its lasting change compares the last site with the first, each emptied and relaxed. Two of the film's atoms count as bonded up to 0.33 Å over their covalent radii's sum, unless both are Si, Ge, B or P and they share two or more N, O or C neighbours. A bond is listed as broken or made only if their distance also changes by over 0.5 Å, and a metal's contacts with metals, Si or Ge aren't listed.", "this_charge's_mean_energy_over_the_stablest_at_mid-gap_eV": {"r²SCAN": 0.0, "HSE06": 0.0}, "methods_spread_percent_of_r²SCAN's": 12, "methods_agree_on_the_cells'_order": true, "by_cell": {"cell 1": {"search": "8 paths that a learned potential proposed, 766 pulls (144 of them drawing together atoms of the film that had lost a bond) and 20 bands met 185 sites and 60 converged saddles, in 23,386 force calls, of which the last 3,748 gained little or nothing.", "r²SCAN": {"lowest_site": {"film's_bonds_changed": {"broken": {"Si–O": 1}}, "neighbours_Å": "O 1.90, N 2.23, Si 2.60, N 2.65, O 2.72, N 2.72, O 2.88, O 2.92", "guest's_Bader_charge_e": 1.88, "cell's_moment_μB": 0, "highest_filled_level": {"over_the_film's_valence_edge_eV": 0.69, "share_on_the_guest": 0.23}, "lowest_empty_level": {"over_the_film's_valence_edge_eV": 3.01, "share_on_the_guest": 0.71}, "film's_strain_energy_eV": 4.25, "atoms_within_3.6_Å_of_the_guest_xyz": "O 1.20 0.97 1.10; N -2.13 -0.22 0.61; Si -2.00 1.57 0.55; N -1.16 -2.25 -0.78; O 0.09 -2.18 1.63; N -1.71 -0.09 -2.11; Si -2.47 -1.07 -0.92; O 1.48 -1.86 -1.62; O 0.81 2.47 -1.32; Si 0.74 2.18 2.08; Si 0.07 -2.55 -2.14; Si -1.15 -3.02 0.88; O -0.61 1.78 2.90"}, "highest_top": {"distance_from_the_lowest_site_Å": 9.4, "film's_bonds_changed_since_then": {"broken": {"Si–O": 3}, "made": {"Si–O": 4, "Si–Si": 1}}, "neighbours_Å": "O 2.10, N 2.27, O 2.30, O 2.58, O 2.92", "guest's_Bader_charge_e": 2.14, "cell's_moment_μB": 0, "lowest_empty_level": {"over_the_film's_valence_edge_eV": 0.32, "share_on_the_guest": 0.86}, "film's_strain_energy_eV": 6.9, "atoms_within_3.6_Å_of_the_guest_xyz": "O 0.30 2.07 0.13; N -2.11 -0.50 -0.66; O 0.83 -2.14 -0.17; O -0.87 0.96 2.23; O 2.44 0.47 -1.53; N -1.48 1.85 -1.86; Si -2.71 1.08 -0.97; Si -0.59 -2.98 -0.69; Si -0.62 3.02 -0.98; N -1.85 -2.74 0.59; N -0.86 -2.33 -2.26; Si -3.04 -1.47 0.53; Si -2.16 -1.28 -2.35; Si -2.60 1.01 2.09; Si 1.07 3.04 1.37; N -3.04 1.68 0.55; N -2.84 -0.64 2.05"}, "hops": [{"top_eV": 2.14, "neighbours_at_the_top_Å": "O 1.88, O 2.13, O 2.22, N 2.34, N 2.37, N 2.88", "next_site_eV": 0.06, "neighbours_there_Å": "O 1.90, O 2.03, O 2.04, N 2.16, N 2.87", "guest_moves_Å": 1.3, "film's_largest_move_Å": 1.9, "lesser_sites_passed": 2}, {"top_eV": 2.2, "neighbours_at_the_top_Å": "O 1.83, N 2.18, N 2.41, N 2.59, N 2.92", "next_site_eV": 1.12, "neighbours_there_Å": "O 1.94, N 2.06, N 2.39, N 2.44, N 2.84, N 2.87", "guest_moves_Å": 3.5, "film's_largest_move_Å": 1.9, "lesser_sites_passed": 1}, {"top_eV": 2.25, "top_is": "the highest point of a pull or a band, as no saddle converged", "neighbours_at_the_top_Å": "O 1.93, N 2.38, N 2.44, N 2.56, N 2.61, Si 2.67, N 2.81", "next_site_eV": 0.67, "neighbours_there_Å": "O 1.93, O 2.05, O 2.13, N 2.28, O 2.51", "guest_moves_Å": 2.8, "film's_largest_move_Å": 0.6}, {"top_eV": 2.31, "neighbours_at_the_top_Å": "O 1.98, O 2.11, N 2.15, N 2.38, N 2.38, N 2.54, Si 2.55, O 2.74", "next_site_eV": 0.72, "neighbours_there_Å": "N 1.97, O 2.01, O 2.23, N 2.32, N 2.85, N 2.90", "guest_moves_Å": 5.7, "film's_largest_move_Å": 0.6, "lesser_sites_passed": 3}, {"top_eV": 1.95, "neighbours_at_the_top_Å": "N 2.14, O 2.16, O 2.34, N 2.46, N 2.55, N 2.90, N 2.93", "next_site_eV": 1.2, "neighbours_there_Å": "N 2.27, N 2.33, N 2.38, O 2.44, N 2.49, N 2.50, O 2.68, O 2.87", "guest_moves_Å": 4.5, "film's_largest_move_Å": 0.8, "lesser_sites_passed": 2}, {"top_eV": 2.55, "neighbours_at_the_top_Å": "O 2.10, N 2.27, O 2.30, O 2.58, O 2.92", "next_site_eV": 0.79, "neighbours_there_Å": "O 2.06, O 2.17, N 2.24, N 2.24, O 2.38, N 2.72", "guest_moves_Å": 3.4, "film's_largest_move_Å": 0.4}], "film's_bonds_changed_at_the_end": {"broken": {"Si–O": 3}, "made": {"Si–O": 4, "Si–Si": 1}}, "lasting_change_in_the_film_eV": 2.93}}, "cell 2": {"search": "7 paths that a learned potential proposed, 888 pulls (348 of them drawing together atoms of the film that had lost a bond) and 20 bands met 223 sites and 76 converged saddles, in 33,134 force calls, of which the last 14,197 gained little or nothing.", "r²SCAN": {"lowest_site": {"film's_bonds_changed": {"broken": {"Si–N": 1, "Si–O": 3}, "made": {"Si–N": 1, "Si–Si": 1}}, "neighbours_Å": "O 1.93, O 1.99, N 2.06, N 2.90, N 3.00", "cell's_moment_μB": 0, "lowest_empty_level": {"over_the_film's_valence_edge_eV": 2.91, "share_on_the_guest": 0.5}, "film's_strain_energy_eV": 6.33, "atoms_within_3.6_Å_of_the_guest_xyz": "O -0.40 -1.23 1.44; O -0.32 -0.18 -1.96; N 1.75 -1.05 -0.33; N -1.35 2.56 -0.15; Si 2.54 -0.29 -1.56; N 2.11 1.41 -1.59; N -2.98 0.23 -0.94; O 1.82 2.53 0.79; Si 0.29 -1.15 -3.06; O 2.49 -0.68 2.16; Si 2.85 -1.58 0.85; Si -0.65 -2.62 2.27; Si -2.92 1.90 -0.62; N -0.01 2.55 2.53"}, "highest_top": {"distance_from_the_lowest_site_Å": 6.7, "film's_bonds_changed_since_then": {"broken": {"Si–N": 2, "Si–Si": 1}, "made": {"Si–N": 1, "Si–O": 3}}, "neighbours_Å": "N 1.98, O 2.07, Si 2.33, N 2.60, N 2.60, N 2.66", "guest's_Bader_charge_e": 1.73, "cell's_moment_μB": 0, "highest_filled_level": {"over_the_film's_valence_edge_eV": 0.72, "share_on_the_guest": 0.29}, "lowest_empty_level": {"over_the_film's_valence_edge_eV": 2.69, "share_on_the_guest": 0.62}, "film's_strain_energy_eV": 4.15, "atoms_within_3.6_Å_of_the_guest_xyz": "N 0.76 -0.75 1.66; O -1.54 -1.12 -0.80; Si 1.74 1.54 -0.17; N -1.68 1.65 -1.10; N 1.09 1.42 -1.88; N 2.66 0.00 0.00; Si -2.32 0.09 -1.67; Si 2.31 -1.28 1.15; Si -0.39 -1.42 2.66; Si -2.13 -2.34 0.17; Si -0.33 2.48 -1.97; N -1.26 -2.55 1.62; O 2.24 -2.68 0.27"}, "hops": [{"top_eV": 3.15, "neighbours_at_the_top_Å": "O 1.88, N 2.02, N 2.37, N 2.44, O 2.78", "next_site_eV": 2.23, "neighbours_there_Å": "O 1.88, N 1.95, N 2.24, O 2.30, O 2.74", "guest_moves_Å": 1.7, "film's_largest_move_Å": 1.1, "lesser_sites_passed": 2}, {"top_eV": 3.98, "neighbours_at_the_top_Å": "O 1.89, N 2.01, O 2.23, N 2.24, O 2.65", "next_site_eV": 2.17, "neighbours_there_Å": "O 1.87, N 2.10, O 2.20, N 2.31, O 2.78", "guest_moves_Å": 0.4, "film's_largest_move_Å": 1.1}, {"top_eV": 4.05, "neighbours_at_the_top_Å": "O 1.96, O 2.28, N 2.45", "next_site_eV": 2.2, "neighbours_there_Å": "O 1.94, O 2.00, N 2.55, N 2.61, N 2.63, Si 2.68", "guest_moves_Å": 2.9, "film's_largest_move_Å": 1.2, "lesser_sites_passed": 3}, {"top_eV": 4.82, "neighbours_at_the_top_Å": "N 2.17, O 2.18, O 2.47, N 2.51, O 2.63, Si 3.18", "next_site_eV": 2.64, "neighbours_there_Å": "N 2.10, O 2.22, O 2.23, N 2.44, Si 2.56, O 2.57", "guest_moves_Å": 5.0, "film's_largest_move_Å": 1.3, "lesser_sites_passed": 3}, {"top_eV": 5.2, "neighbours_at_the_top_Å": "N 1.98, O 2.07, Si 2.33, N 2.60, N 2.60, N 2.66", "next_site_eV": 3.56, "neighbours_there_Å": "N 2.03, N 2.25, O 2.27, Si 2.43, N 2.55, O 2.91", "guest_moves_Å": 3.1, "film's_largest_move_Å": 0.9, "lesser_sites_passed": 1}, {"top_eV": 4.74, "neighbours_at_the_top_Å": "O 2.18, O 2.25, N 2.27, O 2.36, N 2.38, N 2.81", "next_site_eV": 4.64, "neighbours_there_Å": "O 2.10, O 2.13, N 2.19, N 2.38, O 2.57, N 2.65", "guest_moves_Å": 2.4, "film's_largest_move_Å": 0.7, "lesser_sites_passed": 1}], "film's_bonds_changed_at_the_end": {"broken": {"Si–N": 1, "Si–Si": 1}, "made": {"Si–N": 1, "Si–O": 3}}, "lasting_change_in_the_film_eV": 0.26}}, "cell 3": {"search": "5 paths that a learned potential proposed, 981 pulls (383 of them drawing together atoms of the film that had lost a bond) and 21 bands met 253 sites and 73 converged saddles, in 28,100 force calls, of which the last 7,145 gained little or nothing.", "r²SCAN": {"lowest_site": {"film's_bonds_changed": {"broken": {"Si–N": 4, "Si–O": 2}, "made": {"Si–N": 2, "Si–O": 2, "Si–Si": 1}}, "neighbours_Å": "N 2.03, N 2.06, N 2.06, N 2.50, N 2.81", "cell's_moment_μB": 0, "lowest_empty_level": {"over_the_film's_valence_edge_eV": 2.45, "share_on_the_guest": 0.52}, "film's_strain_energy_eV": 6.28, "atoms_within_3.6_Å_of_the_guest_xyz": "N 1.12 1.67 0.28; N 1.34 -1.33 -0.83; N -1.03 0.78 -1.61; N -2.44 0.14 0.56; Si -2.20 1.47 -0.63; N -0.53 0.51 2.71; Si 0.23 3.01 0.77; N -1.45 2.79 0.32; Si -2.19 0.47 2.26; Si 2.97 -1.23 -0.30; Si 2.79 1.58 0.58; Si 0.83 -2.44 -1.99; Si -0.65 1.53 -3.06; N 3.42 0.46 -0.66; N -0.16 -1.61 -3.13"}, "highest_top": {"distance_from_the_lowest_site_Å": 2.9, "film's_bonds_changed_since_then": {"broken": {"Si–N": 1, "Si–O": 2, "Si–Si": 1}, "made": {"Si–N": 3, "Si–O": 2}}, "neighbours_Å": "N 2.03, N 2.24, N 2.25, N 2.33, O 2.40, Si 2.55, N 2.98", "guest's_Bader_charge_e": 1.82, "cell's_moment_μB": 0.0, "guest's_Hirshfeld_moment_μB": 0.26, "highest_filled_level": {"over_the_film's_valence_edge_eV": 1.36, "share_on_the_guest": 0.29}, "lowest_empty_level": {"over_the_film's_valence_edge_eV": 2.11, "share_on_the_guest": 0.5}, "film's_strain_energy_eV": 4.89, "atoms_within_3.6_Å_of_the_guest_xyz": "N 0.24 0.21 2.01; N -1.40 1.73 -0.21; N 1.91 1.18 -0.22; N -2.20 -0.74 0.26; O -1.26 -0.31 -2.01; Si -2.32 0.52 -0.93; Si -1.71 -0.40 1.96; N 2.23 -1.28 -1.50; Si 1.98 1.47 1.68; Si 3.15 0.08 -0.80; Si 1.81 2.64 -1.15; O 0.47 2.84 -2.01"}, "hops": [{"top_eV": 3.75, "neighbours_at_the_top_Å": "N 2.05, O 2.15, N 2.23, N 2.31, O 2.64, N 2.69", "next_site_eV": 1.51, "neighbours_there_Å": "N 2.01, N 2.11, N 2.15, N 2.46, O 2.59", "guest_moves_Å": 2.7, "film's_largest_move_Å": 2.2, "lesser_sites_passed": 6}, {"top_eV": 4.13, "neighbours_at_the_top_Å": "N 2.03, N 2.24, N 2.25, N 2.33, O 2.40, Si 2.55, N 2.98", "next_site_eV": 1.94, "neighbours_there_Å": "N 2.08, N 2.22, N 2.40, N 2.42, Si 2.48, O 2.64", "guest_moves_Å": 0.4, "film's_largest_move_Å": 1.5, "lesser_sites_passed": 1}, {"top_eV": 3.3, "neighbours_at_the_top_Å": "N 2.14, N 2.29, N 2.56, N 2.62, Si 2.67, N 2.91", "next_site_eV": 2.06, "neighbours_there_Å": "N 1.97, N 2.20, O 2.28, N 2.43, Si 2.49, N 2.86, Si 3.26", "guest_moves_Å": 3.5, "film's_largest_move_Å": 1.4, "lesser_sites_passed": 4}, {"top_eV": 3.59, "neighbours_at_the_top_Å": "N 1.92, O 2.14, N 2.33, N 2.41, Si 2.55, N 2.83", "next_site_eV": 1.2, "neighbours_there_Å": "N 2.09, N 2.15, O 2.17, N 2.21, O 2.36, N 2.61, N 2.72", "guest_moves_Å": 2.8, "film's_largest_move_Å": 0.7}, {"top_eV": 3.97, "neighbours_at_the_top_Å": "O 2.09, N 2.16, N 2.26, N 2.31, O 2.34, N 2.67, N 2.81", "next_site_eV": 1.41, "neighbours_there_Å": "O 2.08, O 2.08, O 2.15, N 2.27, O 2.37, N 2.39, Si 2.65", "guest_moves_Å": 4.1, "film's_largest_move_Å": 1.5, "lesser_sites_passed": 4}, {"top_eV": 3.41, "neighbours_at_the_top_Å": "N 1.97, O 2.00, O 2.07, O 2.30, O 2.81, N 2.98", "next_site_eV": 2.4, "neighbours_there_Å": "N 2.05, O 2.15, O 2.24, O 2.30, O 2.63, N 2.64, N 2.83, N 2.86", "guest_moves_Å": 2.8, "film's_largest_move_Å": 1.0, "lesser_sites_passed": 1}], "film's_bonds_changed_at_the_end": {"broken": {"Si–N": 5, "Si–O": 2, "Si–Si": 1}, "made": {"Si–N": 6, "Si–O": 2, "Si–Si": 1}}, "lasting_change_in_the_film_eV": -4.79}}}, "doubts": ["Some of these results are doubtful; see the notes after them."], "notes_on_the_results": {"doubts": ["In cell 1 the guest leaves the film damaged, so a lower way probably exists, which may be a collective one.", "At the lowest site in cell 2, the guest binds to or undoes a flaw of the cell's own (O with 3 bonds, Si with 5 bonds), which may hold some of the charge, and may be rarer in a real film.", "At the highest top in cell 3, the state in DD-PBE0 has opposite spins on different atoms, but the structure was found without spin.", "At the lowest site in cell 3, the guest binds to or undoes a flaw of the cell's own (N with 2 bonds), which may hold some of the charge, and may be rarer in a real film.", "In the single step over the highest top in cell 3, one of the film's atoms moves 1.3 Å, and the guest only 0.3 Å. That may be what frees the guest, or a lower chain may avoid it."]}, "run_times": ["further relaxations at one charge, in r²SCAN at the searches' cutoff, in our DFT code, 3 runs (111 atoms): 477 to 2,467 s each on 8 vCPUs (AMD EPYC, Intel Xeon).", "a stretch of the search for hops, in r²SCAN at the searches' cutoff, in our DFT code, 11 runs (111 atoms): 949 to 7,639 s each on 16 vCPUs (AMD EPYC, AMD EPYC 9755, Intel Xeon, Intel Xeon 6975P-C).", "searches for saddles and their ends with a learned potential, and not DFT, 6 runs (111 atoms): 288 to 601 s each on one shared H100.", "saddles from proposed paths, in r²SCAN at the searches' cutoff, in our DFT code, 3 runs (111 atoms): 7,249 to 7,884 s each on 8 vCPUs (Intel Xeon).", "bands that could complete a lower chain, in r²SCAN at the searches' cutoff, in our DFT code, 3 runs (111 atoms): 47 to 78 s each on one H100.", "a stretch of the search for hops, in r²SCAN at the searches' cutoff, in our DFT code, 4 runs (111 atoms): 408 to 1,713 s each on one H100.", "single points in r²SCAN, with the search for lower states, in our DFT code, 12 runs (110 to 111 atoms): 49 to 1,197 s each on 8 vCPUs (AMD EPYC 9755, Intel Xeon 6975P-C, Intel Xeon Platinum 8488C).", "single points in r²SCAN, then r²SCAN+rVV10, then PBEsol, with the search for lower states, in our DFT code, 7 runs (111 atoms): 123 to 552 s each on 8 vCPUs (AMD EPYC, AMD EPYC 9755, Intel Xeon Platinum 8375C).", "single points in HSE06, then DD-PBE0, with the search for lower states, in our DFT code, 7 runs (111 atoms): 25 to 46 s each on one H100.", "relaxations of the film with the guest taken out, in r²SCAN at the searches' cutoff, in our DFT code, 3 runs (110 atoms): 152 to 328 s each on 4 vCPUs (AMD EPYC 9755)."]}